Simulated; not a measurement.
{"formula": "NaTbS2", "space_group": "R-3m", "property": "Seebeck coefficient against doping and temperature", "of": {"carriers": "electrons"}, "method": {"name": "Boltzmann equation at a constant relaxation time, on r²SCAN's bands with spin–orbit coupling", "program": "VASP 6.6.1 and BoltzTraP2 26.3.1", "known_error": "In our only tests with gaps over 1 eV in r²SCAN, on three oxides and TiCoSb, whose gaps reach 2.2 eV, it fell short of all 14 measured coefficients, typically by a third."}, "notes": ["The bands are VASP's, with its own PAW files, since our DFT code can't give spin–orbit coupling with the PAW files that we made to hold 4f in the core. So their gap without the coupling can differ from the ground state's.", "BoltzTraP2 interpolated the bands from 245 k-points that symmetry leaves distinct, and misses further points near the edges by about 1 meV.", "Each mass is that of one parabolic band with as many electrons and the same conductivity or Seebeck coefficient.", "The values without an axis are for grains of all orientations side by side.", "While one sign of carrier conducts, the coefficient depends on how the relaxation time changes with energy, and not on its length. The second set of values has scattering in proportion to the density of states, which in doped crystals missed measurements by more, nearly always falling short, and sometimes had the wrong sign.", "The highest power factor is sought among the dopings of 10¹⁷ to 10²¹ per cm³ that give the coefficient the carriers' own sign, and leave the Fermi level within 0.5 eV of the gap.", "Doping only moves the Fermi level in the static crystal's bands, which is crude at 10²¹ per cm³. Phonon drag and polarons are left out, and whether the crystal can be so doped or so heated isn't calculated.", "The remaining notes are on the crystal's structure and ground state.", "Tb is calculated as trivalent, with its 4f electrons held in the core, so their moment and levels are left out. Its PAW file is pslibrary's, regenerated with an added f projector that was set by agreement with VASP.", "The gap in r²SCAN is usually too narrow, but the 4f levels that are left out, above all Pr's and Tb's, can really lie inside a wide gap, and make the real one narrower still."], "caution": "The crystal's structure or ground state is in some doubt; see the notes after the results.", "values": {"net_doping_per_cm3": [1e+18, 1e+19, 1e+20, 1e+21], "seebeck_coefficient_microvolt_per_K": {"300 K": [-533, -336, -154, -42], "600 K": [-625, -427, -235, -83], "900 K": [-680, -482, -287, -119]}, "seebeck_coefficient_with_scattering_by_density_of_states_microvolt_per_K": {"300 K": [-482, -287, -115, -22], "600 K": [-573, -376, -187, -46], "900 K": [-625, -427, -234, -72]}, "seebeck_coefficient_by_axis_microvolt_per_K": {"a": {"300 K": [-534, -337, -155, -44], "600 K": [-626, -429, -237, -87], "900 K": [-684, -486, -291, -125]}, "c": {"300 K": [-531, -334, -152, -38], "600 K": [-619, -421, -228, -71], "900 K": [-667, -469, -274, -97]}}, "conductivity_over_relaxation_time_1e18_per_ohm_m_s": {"300 K": [0.052, 0.52, 5.1, 46], "600 K": [0.05, 0.5, 4.9, 45], "900 K": [0.048, 0.47, 4.7, 43]}, "conductivity_over_relaxation_time_by_axis_1e18_per_ohm_m_s": {"a": {"300 K": [0.058, 0.58, 5.7, 52], "600 K": [0.056, 0.56, 5.6, 52], "900 K": [0.054, 0.54, 5.4, 51]}, "c": {"300 K": [0.04, 0.4, 3.9, 32], "600 K": [0.037, 0.37, 3.6, 30], "900 K": [0.034, 0.34, 3.3, 28]}}, "fermi_level_above_the_conduction_band_bottom_eV": {"300 K": [-0.09, -0.03, 0.04, 0.25], "600 K": [-0.25, -0.13, 0.01, 0.24], "900 K": [-0.42, -0.24, -0.05, 0.22]}, "conductivity_mass_in_electron_masses": {"300 K": [0.54, 0.54, 0.55, 0.62], "600 K": [0.57, 0.57, 0.57, 0.63], "900 K": [0.59, 0.59, 0.6, 0.65]}, "seebeck_mass_in_electron_masses": {"300 K": [1.4, 1.4, 1.4, 1.4], "600 K": [1.4, 1.4, 1.4, 1.5], "900 K": [1.4, 1.4, 1.4, 1.5]}, "highest_power_factor_over_relaxation_time_1e10_W_per_m_K2_s": {"300 K": 12, "600 K": 34, "900 K": 62}, "doping_at_that_power_factor_per_cm3": {"300 K": 1e+20, "600 K": 4e+20, "900 K": 8e+20}, "seebeck_coefficient_at_that_power_factor_microvolt_per_K": {"300 K": -131, "600 K": -136, "900 K": -132}, "gap_of_these_bands_eV": 2.6}, "structure": {"cell": {"a": 3.99, "c": 19.867}, "sites": [["Na", "3a", 0, 0, 0], ["Tb", "3b", 0, 0, 0.5], ["S", "6c", 0, 0, 0.2431]], "relaxed_in": "r²SCAN", "starting_structure": "a calculated one from the Materials Project"}, "ground_state": {"method": "r²SCAN", "program": "our DFT code", "energy_above_hull_meV_per_atom": 0, "magnetic_order_without_4f_moments": "none"}, "notes_on_the_results": {"notes": ["The bands have a gap of 2.60 eV, against a gap of 2.66 eV without spin–orbit coupling. The 4f electrons of Tb are held in the core. That leaves out their moments, which would scatter the carriers, and their levels, which may lie in the gap and trap them.", "Within 0.3 eV of their bottom, the conduction bands have minima at the zone-boundary point k = (0, 0.5, 1) (3 valleys). Here k is in the reciprocal axes of the conventional cell. Valleys with a barrier of under 15 meV between them count as one.", "The remaining notes are on the crystal's structure and ground state.", "Learned potentials relaxed some other structures of this formula and put them higher, and DFT didn't calculate them, so one may still be lower."]}, "run_times": {"this_property": ["VASP, r²SCAN single point, 2 runs (4 atoms): 18 s (64 k-points, light settings) and 49 s (256 k-points) on 4 vCPUs (AMD EPYC).", "VASP, r²SCAN single point with band energies (4 atoms, 108 k-points, bands at 104 k-points): 2.2 min on 4 vCPUs (AMD EPYC).", "VASP, r²SCAN+SOC single point with band energies, 3 runs (4 atoms, 108 k-points): from 3.0 min (bands at 78 k-points) to 4.7 min (bands at 149 k-points) on 16 vCPUs (AMD EPYC), summing to 11 min.", "BoltzTraP2, band interpolation and Boltzmann transport (4 atoms, 4 bands, 245 irreducible k-points): 6 s on 4 vCPUs (AMD EPYC).", "BoltzTraP2, band interpolation and search for valleys (4 atoms, 4 bands, 245 irreducible k-points): 3 s on 4 vCPUs (AMD EPYC).", "Together these used 3.2 vCPU-hours."]}}